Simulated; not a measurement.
{"property": "core-level binding energies and their shifts (XPS)", "surface": "α-cristobalite SiO₂(101) with 4.9 single silanols per nm²", "species": "What this step leaves on the surface.", "step": "β-hydride elimination, on α-cristobalite SiO₂(101) with 4.9 single silanols per nm²: first Mo(NtBu)₂(NMe₂)₂ binds at O–H and loses NMe₂ as HNMe₂; and in this step the grafted group's NMe₂ gives a hydrogen to the central atom and leaves", "equation": "O–Mo(NtBu)₂(NMe₂)* → O–MoH(NtBu)₂* + MeN=CH₂", "notation": "A star marks what is bound to the surface. The atoms before a grafted atom count the surface's hydrogens that its ligands have taken, and it may be bonded to more. NtBu is tert-butylimido and NMe₂ is dimethylamido.", "molecules": ["Mo(NtBu)₂(NMe₂)₂, bis(tert-butylimido)bis(dimethylamido)molybdenum"], "structure_from": "r²SCAN+rVV10 in our DFT code relaxed it, after a search with a learned potential. In that functional the step's energy is +2.16 eV, where a negative one is downhill. That doesn't show that the step occurs, and the product may have lower forms.", "series": ["Core levels after a step on α-cristobalite SiO₂(101) with 4.9 single silanols per nm²: first M(NtBu)₂(NMe₂)₂ binds at O–H and loses NMe₂ as HNMe₂; and in this step the grafted group's NMe₂ gives a hydrogen to the central atom and leaves, changing the central atom M", "Core levels after a step on α-cristobalite SiO₂(101) with 4.9 single silanols per nm²: first a precursor of Mo binds at O–H and loses NMe₂ as HNMe₂; and in this step the grafted group's NMe₂ gives a hydrogen to the central atom and leaves, changing the rest of the precursor"], "slab": "The slab was cut from the bulk crystal, with two sheets of tetrahedra. Its lowest layers are held at the bulk's places, and their cut bonds are capped with H. Its top was annealed with the learned potential PET-MAD-S 1.6, and r²SCAN+rVV10 then chose among several forms. Here its cell has 64 O, 32 Si, 34 H, Mo, 8 C and 2 N in all, on 1.63 nm², which makes 0.61 of the added species per nm².", "definition": "A binding energy is the energy that takes one electron out of that atom's core shell, with the other electrons relaxed and the nuclei held, as in the main line of an X-ray photoelectron spectrum (XPS). It counts from the clean face's vacuum level, with the substrate's own lines held where they are on the clean face, as spectra are aligned in practice. A measured spectrum counts from the sample's Fermi level, and so lies several eV lower, so it's the distances between the lines here, the substrate's included, that compare with one. A shift is this line less the other, so that a positive one is a higher binding energy. Its initial-state part is the change in the depth of the shell's Kohn–Sham level without a hole, and its final-state part is the rest, which is negative where the hole is better screened. Satellites, multiplets and vibrations are left out.", "method": "Plane-wave PAW DFT in VASP 6.6.1, in r²SCAN, HSE06 and PBEsol, all on that one structure, with a cutoff of 450 eV, real-space projectors, Gaussian smearing of 0.05 eV, the Γ point, and the Coulomb kernel cut off across the vacuum. The PAW files are O, Si_GW, H, Mo_sv, C and N_GW. Each energy is the difference of two self-consistent total energies, with and without the hole (ΔSCF). The hole is spherical and has no spin, and the rest of the core is frozen. The runs have no spin. The electron leaves the slab. Our own classical correction turns the thin slab, with a hole in every cell, into a thick solid with one hole. It treats the hole as a charge in a layered dielectric (after Komsa and Pasquarello, Phys. Rev. Lett. 110, 095505, 2013), whose permittivity is the slab's own answer to a field in r²SCAN. With a hole the bands' fillings are held, with few or no empty bands, so VASP's warnings of too few bands and of their order are expected. The energy is minimised until a step gains under 3 meV, or for at most 16 steps (twice, if those still gain over 30), in PBEsol from the ground state's orbitals, and then in each other functional from the last one's. That aims at the state which grows out of the ground state, though where the hole pulls an empty level down, electrons can drift into it. Charges are Bader's, from critic2, and count the hole's own. They're only a rough guide to a shift, since a hole makes its atom's basin swell, and the border between two atoms of one element moves easily. So a species' gain of Bader electrons overstates what the hole draws from the slab, most of all where its atom is bonded to the surface. A bond here is a distance within about 0.4 Å of the sum of two covalent radii.", "scale": "", "known_errors": "Our lab check was on OH, water and small molecules on oxides, half of them on TiO₂. r²SCAN missed 14 measured shifts between two lines of one element in one sample by 0.30 eV on average, or 11% of their mean size (HSE06 by 0.31 eV and PBEsol by 0.29 eV), and by 1.1 at most, and had the right sign in 14 of the 14 of 0.2 eV or more. It missed 4 distances between lines of unlike elements by 0.34 eV on average, or 0.16% (HSE06 by 0.26 eV and PBEsol by 0.53 eV), and by 0.5 at most. That met our own marks. It had no case like this one, with such a species on this sort of substrate, so these values' errors may be larger. A transition metal's own line in a compound is less sure: r²SCAN missed 6 measured shifts of Ti, Cr, Fe and Co between gases by 0.45 eV on average, or 18% (HSE06 by 0.30 eV). The scale of Mo is set in a metallic crystal, and carries over to other materials less well. On such scales r²SCAN's binding energies of gases were off from measurements by -0.1 to +0.1 eV for Sn, -1.2 to -0.3 eV for Ti, -1.1 to -0.3 eV for Cr, +0.3 to +0.4 eV for Fe and +0.2 to +0.9 eV for Co (at most 0.3%), and no other element was tested. A distance between such a line and another element's has that error too, and shifts between like compounds should be surer. On the molecules by which we chose the PAW files, r²SCAN's shifts differed on average from those of all-electron PySCF, whose whole core relaxes, by 0.17 eV for Mo (3%; 4 molecules; 0.04 eV in the final-state part alone), 0.04 eV for N (1%; 8 molecules; 0.02 eV in the final-state part alone), 0.05 eV for C (1%; 10 molecules; 0.03 eV in the final-state part alone), 0.03 eV for O (2%; 8 molecules; 0.05 eV in the final-state part alone) and 0.18 eV for Si (7%; 6 molecules; 0.11 eV in the final-state part alone). In tests on a few insulators and semiconductors, a line moved by 0.03 eV on average and 0.16 at most with the holes twice as far apart, at the same coverage (21 holes, in PBEsol); by 0.03 eV on average and 0.10 at most with a thicker slab (9 holes, in PBEsol); by 0.01 eV on average and 0.08 at most with a finer k-mesh (15 holes, in PBEsol); by 0.03 eV on average and 0.13 at most with a cutoff of 600 eV and exact projectors (9 holes, in r²SCAN). Between our thin slabs of one compound, the distance of the substrate's own lines from each other varies by up to about 0.4 eV (0.7 in SrTiO₃). No shift of a surface species from a free molecule was checked against measurements, and such a one also has the error of the face's vacuum level. The lines are for this coverage, and include the field of the species in the other cells. In three PBEsol tests outside metals, a quarter of the coverage moved a line by 0.14 to 0.37 eV, or 14 to 27% of the species' change to the vacuum level. A line also depends on its structure: bonds 0.02 Å shorter moved one molecule's Hf 4f by 0.22 eV.", "substrate": {"about": "Its own lines are of a hole on one atom near the clean slab's middle, which is only 4 Å under its outermost atoms, moved by their initial-state shifts to the mean of that element's atoms there.", "binding_energy_eV": {"Si 2p3/2": {"r²SCAN": 108.64, "HSE06": 108.69, "PBEsol": 108.4}, "O 1s": {"r²SCAN": 537.97, "HSE06": 537.95, "PBEsol": 537.94}}, "electronic_permittivity_in_the_slab's_middle_in_r²SCAN": 2.2, "change_of_the_vacuum_level_from_the_clean_face's_in_r²SCAN_eV": -0.43}, "lines": [{"line": "Mo 3d5/2", "atom": "Mo1", "which_is": "Mo in C8H19MoN2, bonded to H and 2 N, and to O of the surface", "atoms_like_it_with_itself": 1, "bond_lengths_ang": {"H": [1.69], "N": [1.73, 1.77], "surface O": [1.94]}, "height_over_the_clean_face's_outermost_heavy_atom_ang": 1.4, "binding_energy_eV": {"r²SCAN": 235.95, "HSE06": 236.46, "PBEsol": 235.59}, "shifts": [{"from": "free Mo(NtBu)2(NMe2)2's Mo bonded to 4 N", "eV": {"r²SCAN": 0.77, "HSE06": 0.71, "PBEsol": 0.75}, "initial-state_part_in_r²SCAN_eV": 1.13, "final-state_part_in_r²SCAN_eV": -0.36}], "in_r²SCAN": {"bader_charge_without_and_with_the_hole_e": [2.15, 1.81], "species'_gain_of_bader_electrons_with_the_hole": 0.25, "correction_for_the_hole's_images_already_included_eV": 2.27}}, {"line": "N 1s", "atom": "N2", "which_is": "N in C8H19MoN2, bonded to C and Mo", "atoms_like_it_with_itself": 2, "bond_lengths_ang": {"C": [1.45], "Mo": [1.77]}, "hydrogen_bonds": ["accepted from O, 1.82 Å from the H"], "height_over_the_clean_face's_outermost_heavy_atom_ang": 1.6, "binding_energy_eV": {"r²SCAN": 402.92, "HSE06": 403.04, "PBEsol": 403.11}, "shifts": [{"from": "free Mo(NtBu)2(NMe2)2's N bonded to C and Mo", "eV": {"r²SCAN": 0.84, "HSE06": 0.84, "PBEsol": 0.83}, "initial-state_part_in_r²SCAN_eV": 1.17, "final-state_part_in_r²SCAN_eV": -0.33}], "in_r²SCAN": {"bader_charge_without_and_with_the_hole_e": [-1.12, -1.05], "species'_gain_of_bader_electrons_with_the_hole": 0.22, "range_of_the_like_atoms'_initial-state_shifts_from_this_one_eV": [0.0, 0.13], "correction_for_the_hole's_images_already_included_eV": 2.25}}, {"line": "C 1s", "atom": "C3", "which_is": "C in C8H19MoN2, bonded to N and 3 C", "atoms_like_it_with_itself": 2, "bond_lengths_ang": {"N": [1.45], "C": [1.53, 1.53, 1.53]}, "height_over_the_clean_face's_outermost_heavy_atom_ang": 2.3, "binding_energy_eV": {"r²SCAN": 291.17, "HSE06": 291.27, "PBEsol": 291.26}, "shifts": [{"from": "free Mo(NtBu)2(NMe2)2's C bonded to N and 3 C", "eV": {"r²SCAN": 0.18, "HSE06": 0.17, "PBEsol": 0.15}, "initial-state_part_in_r²SCAN_eV": 0.62, "final-state_part_in_r²SCAN_eV": -0.44}], "in_r²SCAN": {"bader_charge_without_and_with_the_hole_e": [0.41, -0.69], "species'_gain_of_bader_electrons_with_the_hole": 0.12, "range_of_the_like_atoms'_initial-state_shifts_from_this_one_eV": [0.0, 0.22], "correction_for_the_hole's_images_already_included_eV": 2.3}}, {"line": "C 1s", "atom": "C4", "which_is": "C in C8H19MoN2, bonded to 3 H and C", "atoms_like_it_with_itself": 6, "bond_lengths_ang": {"H": [1.09, 1.09, 1.09], "C": [1.53]}, "height_over_the_clean_face's_outermost_heavy_atom_ang": 2.7, "binding_energy_eV": {"r²SCAN": 289.99, "HSE06": 290.03, "PBEsol": 290.0}, "shifts": [{"from": "free Mo(NtBu)2(NMe2)2's C bonded to 3 H and C", "eV": {"r²SCAN": 0.11, "HSE06": 0.11, "PBEsol": 0.09}, "initial-state_part_in_r²SCAN_eV": 0.51, "final-state_part_in_r²SCAN_eV": -0.4}], "in_r²SCAN": {"bader_charge_without_and_with_the_hole_e": [0.05, -1.08], "species'_gain_of_bader_electrons_with_the_hole": 0.09, "range_of_the_like_atoms'_initial-state_shifts_from_this_one_eV": [-0.07, 0.29], "correction_for_the_hole's_images_already_included_eV": 2.32}}, {"line": "O 1s", "atom": "O5", "which_is": "surface O bonded to Si, and to Mo of the species", "atoms_like_it_with_itself": 1, "bond_lengths_ang": {"Si": [1.6], "species Mo": [1.94]}, "height_over_the_clean_face's_outermost_heavy_atom_ang": -0.3, "binding_energy_eV": {"r²SCAN": 536.54, "HSE06": 536.52, "PBEsol": 536.59}, "shifts": [{"from": "the substrate's own line", "eV": {"r²SCAN": -1.44, "HSE06": -1.43, "PBEsol": -1.35}, "initial-state_part_in_r²SCAN_eV": -0.47, "final-state_part_in_r²SCAN_eV": -0.97}], "in_r²SCAN": {"bader_charge_without_and_with_the_hole_e": [-1.43, -0.84], "correction_for_the_hole's_images_already_included_eV": 2.14}}], "agreement_of_the_functionals": {"shifts_whose_sign_they_agree_on": 4, "shifts_whose_sign_they_disagree_on": 0, "other_shifts_within_0.1_eV_of_zero_in_one_or_more": 1, "their_mean_span": "0.04 eV, or 6% of the shifts' mean size"}, "clean_face's_top_atoms'_binding_energies_in_r²SCAN_eV": ["O bonded to H and Si, 0.3 Å deep: 538.52", "O bonded to 2 Si, 1.3 Å deep: 538.13", "O bonded to 2 Si, 1.9 Å deep: 538.04", "O bonded to 2 Si, 2.9 Å deep: 537.98"], "structure": {"about": "In Å, with z along the outward normal. The atoms with lines are numbered, and the rest of the species and the slab's nearest atoms follow.", "cell_ang": [[12.857, 0.0, 0.0], [-2.052, 12.692, 0.0], [0.0, 0.0, 24.0]], "atoms": ["Mo1 0.00 0.00 0.00", "N2 0.45 1.69 0.27", "C3 1.27 2.66 0.96", "C4 0.38 3.84 1.37", "O5 -0.83 -0.51 -1.67", "C 2.36 3.14 -0.01", "C 1.91 2.04 2.20", "H 2.94 3.94 0.45", "H 1.91 3.52 -0.93", "H 3.03 2.32 -0.26", "H -0.45 3.50 1.99", "H 0.97 4.56 1.94", "H -0.03 4.34 0.49", "H 2.52 1.18 1.92", "H 1.14 1.70 2.89", "H 2.54 2.77 2.71", "C 0.95 -3.40 1.64", "C 1.52 -2.01 1.92", "C 1.30 -1.62 3.38", "C 3.01 -1.97 1.57", "N 0.83 -1.05 1.09", "H -0.12 -3.43 1.86", "H 1.10 -3.67 0.59", "H 1.45 -4.15 2.26", "H 1.74 -0.64 3.59", "H 0.24 -1.58 3.61", "H 1.77 -2.35 4.03", "H 3.17 -2.31 0.55", "H 3.56 -2.64 2.23", "H 3.41 -0.96 1.68", "H -1.42 0.04 0.92", "Si -1.12 -1.12 -3.13", "H -0.74 2.56 -0.81", "H 2.63 -1.12 -1.27", "H 3.78 -3.63 -1.40", "O 2.86 -3.60 -1.70", "O -0.62 -0.04 -4.24", "O -0.29 -2.50 -3.30", "O -1.42 3.05 -1.33", "O -2.66 -1.53 -3.39", "O 2.32 -0.22 -1.39", "O 0.21 4.71 -2.68", "O 3.96 1.49 -2.70", "O 2.74 4.85 -3.36", "O 1.37 1.40 -3.15", "Si 2.67 0.52 -2.81", "O 4.53 5.90 -1.67", "Si 0.17 1.37 -4.25", "Si 1.27 5.47 -3.64", "Si -1.06 3.71 -2.75"]}, "run_times": ["the ground state of a slab in VASP, in PBEsol and then r²SCAN and then HSE06, with its answer to a field (141 atoms): 2,057 s on 16 vCPUs (AMD EPYC).", "a core hole of a slab in VASP, in PBEsol and then r²SCAN and then HSE06, 5 runs (141 atoms): 739 to 1,686 s each on 16 vCPUs (AMD EPYC, Intel Xeon)."]}